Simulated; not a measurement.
{"formula": "Sr4N2BrCl", "space_group": "R-3m", "property": "band gap", "method": {"name": "HSE06, without phonons or spin–orbit coupling, but for the values that name the coupling", "program": "dft", "known_error": "In our tests on 150 semiconductors to which it gave 1 to 4 eV, HSE06 missed the measured gap by 0.3 eV on average, and was up to about 1 eV too narrow in ionic ones."}, "notes": ["Coordinates of k are in the reciprocal axes of the conventional cell."], "caution": "The crystal's structure or ground state is in some doubt; see the notes after the results.", "values": {"band_gap_eV": 2.93, "gap_type": "direct", "valence_top_at": "zone-boundary point k = (0, 0.5, 1)", "conduction_bottom_at": "zone-boundary point k = (0, 0.5, 1)", "least_direct_gap_eV": 2.93, "band_gap_with_spin_orbit_eV": 2.91}, "structure": {"cell": {"a": 3.911, "c": 43.086}, "sites": [["Sr", "6c", 0, 0, 0.1163], ["Sr", "6c", 0, 0, 0.3876], ["N", "6c", 0, 0, 0.248], ["Br", "3a", 0, 0, 0], ["Cl", "3b", 0, 0, 0.5]], "relaxed_in": "r²SCAN", "starting_structure": "a calculated one from the Materials Project"}, "ground_state": {"method": "r²SCAN", "program": "dft", "energy_above_hull_meV_per_atom": 0, "band_gap_eV": 2.25, "magnetic_order": "none"}, "notes_on_the_results": {"notes": ["The gap with spin–orbit coupling is HSE06's, less the 0.02 eV that the coupling takes from the gap in r²SCAN on this structure.", "The remaining notes are on the crystal's structure and ground state.", "Learned potentials relaxed some other structures of this formula and put them higher, and DFT didn't calculate them, so one may still be lower."]}, "run_times": {"this_property": ["HSE06 single point with band energies (8 atoms, 64 k-points, bands at 2 k-points): 14 s on 16 vCPUs (AMD EPYC).", "r²SCAN+SOC single point with band energies (8 atoms, 64 k-points, with a search for the band edges over many further k-points): 7 s on 16 vCPUs (AMD EPYC).", "Together these used 5.6 vCPU-minutes.", "Of these, the runs added for a study of the band edges with spin–orbit coupling (methods run: r²SCAN+SOC) used 1.9 vCPU-minutes.", "A calculation may also rest on runs that weren't added for it."]}}